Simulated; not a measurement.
{"formula": "Mg6NiCoO8", "space_group": "P4/mmm", "property": "band gap and magnetic moments under pressure", "method": {"name": "r²SCAN+U (U = 2.4 eV on Ni and 2.3 eV on Co), from cells of slightly less and more volume with the shape and atoms relaxed, at 0 K", "program": "dft", "known_error": "In our tests of r²SCAN on nine mostly stiff crystals without moments, the gap's dE/d ln V was on average 1.0 eV from the measured one and its dE/dP 7 meV per GPa, though a soft crystal's error per GPa can be many times that, and those tests say nothing of a magnet's slopes."}, "notes": ["The remaining notes are on the crystal's structure and ground state.", "In our tests on oxides, the gap in r²SCAN with a U missed measured ones by 0.5 eV on average, and was about as often too wide as too narrow.", "r²SCAN+U can choose the wrong magnetic order, or give one to a crystal that really has none."], "caution": "Some of these results are doubtful; see the notes after them.", "structure": {"cell": {"a": 4.21, "c": 8.411}, "sites": [["Mg", "1a", 0, 0, 0], ["Mg", "1c", 0.5, 0.5, 0], ["Mg", "4i", 0, 0.5, 0.2516], ["Ni", "1b", 0, 0, 0.5], ["Co", "1d", 0.5, 0.5, 0.5], ["O", "2e", 0, 0.5, 0.5], ["O", "2f", 0, 0.5, 0], ["O", "2g", 0, 0, 0.2504], ["O", "2h", 0.5, 0.5, 0.2474]], "relaxed_in": "r²SCAN+U (U = 2.4 eV on Ni and 2.3 eV on Co)", "starting_structure": "a calculated one from the Materials Project"}, "values": {"gap_slope_with_pressure_meV_per_GPa": null, "gap_slope_with_log_volume_eV": null, "least_direct_gap_slope_with_log_volume_eV": null, "log_moment_slope_with_log_volume": 0.08, "hydrostatic_bulk_modulus_GPa": 175}, "ground_state": {"method": "r²SCAN+U", "program": "dft", "energy_above_hull_meV_per_atom": 5, "band_gap_eV": 3.38, "magnetic_order": "antiferromagnetic"}, "notes_on_the_results": {"notes": ["With 2% less and more volume (steps of 0.02 in ln V), and the shape and atoms relaxed, in the same magnetic order, the pressure changes by +3.65 and −3.36 GPa, which is a bulk modulus of 175 GPa. Each 1% of volume changes a by 0.33% and c by 0.33%.", "The r²SCAN+U gap changes by −21 meV when squeezed and by −1 meV when stretched. Those make no single slope, as the bottom of the conduction bands moves to another k-point when stretched. The squeezed side alone gives a dE/d ln V of 1.06 eV and the stretched side −0.04, and neither counts as a result.", "The least direct gap is given no slope, since the cell folds the bands of a smaller one.", "The integral of the spin density's size, which is 0.30 μB per atom, changes by −0.16% when squeezed and by +0.15% when stretched, so d ln m/d ln V is 0.08.", "The remaining notes are on the crystal's structure and ground state.", "Another structure of this formula, one from the Materials Project in space group P4/mmm too but with its atoms arranged differently, lies 5 meV per atom below the crystal."]}, "run_times": {"this_property": ["r²SCAN+U relaxation in a fixed cell, 7 runs (32 atoms, 140 k-points, spin-polarised): from 36 s (1 step) to 2.0 min (4 steps) on 16 vCPUs, summing to 8.3 min.", "r²SCAN+U single point with band energies, 3 runs (32 atoms, 140 k-points, spin-polarised): from 41 s (bands at 59 k-points) to 63 s (bands at 81 k-points) on 16 vCPUs (Intel Xeon), summing to 2.5 min.", "Together these used 2.9 vCPU-hours."]}}